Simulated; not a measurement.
{"formula": "CaScSn6", "space_group": "P4/mmm", "property": "electric field gradients and quadrupole couplings", "method": {"name": "r²SCAN", "program": "dft", "known_error": "In our tests on 74 crystals, 83 quadrupole couplings of various elements lay typically 10% from the measured ones, and within 25% four times in five, though small ones can be far off."}, "notes": ["The gradients are for atoms at rest. Vzz is the tensor's principal value of largest size. A coupling is the size of eQVzz/h, for the isotope's tabulated quadrupole moment Q (Stone, IAEA, INDC(NDS)-0833, 2021). A site's number counts its element's sites in the structure's order.", "Spin–orbit coupling is left out, which can move the gradients at and beside Sn. In our tests it moved some heavy elements' by next to nothing, and Bi's in Bi₂Se₃ by over half.", "The remaining notes are on the crystal's structure and ground state.", "r²SCAN puts grey tin, the reference for Sn, about 0.1 eV per atom too far below white tin, the metal (against the real difference in Mehl et al., arXiv:2010.07168). So a metal's formation energy can be about 0.1 eV too high for each Sn atom, as our fit to measured intermetallics also finds, with a wide scatter. That changes its energy above the hull only where elemental Sn is a competing phase."], "caution": "Some of these results are doubtful; see the notes after them.", "values": {"sites": {"Ca": {"Vzz_1e21_V_per_m2": 0.57, "asymmetry": 0.0, "isotope": "43Ca", "quadrupole_coupling_size_MHz": 0.565, "highest_NQR_line_MHz": 0.121}, "Sc": {"Vzz_1e21_V_per_m2": -0.69, "asymmetry": 0.0, "Vzz_axis": "along c", "isotope": "45Sc", "quadrupole_coupling_size_MHz": 3.66, "highest_NQR_line_MHz": 0.784}, "Sn1": {"Vzz_1e21_V_per_m2": 15.4, "asymmetry": 0.0}, "Sn2": {"Vzz_1e21_V_per_m2": 9.47, "asymmetry": 0.0}, "Sn3": {"Vzz_1e21_V_per_m2": 14.0, "asymmetry": 0.02}}}, "structure": {"cell": {"a": 4.694, "c": 9.214}, "sites": [["Ca", "1a", 0, 0, 0], ["Sc", "1b", 0, 0, 0.5], ["Sn", "1c", 0.5, 0.5, 0], ["Sn", "1d", 0.5, 0.5, 0.5], ["Sn", "4i", 0, 0.5, 0.2587]], "relaxed_in": "r²SCAN", "starting_structure": "a calculated one from the Alexandria database"}, "ground_state": {"method": "r²SCAN", "program": "dft", "energy_above_hull_meV_per_atom": 88, "magnetic_order": "none"}, "notes_on_the_results": {"notes": ["At Ca, Sn1, Sn2 and Sn3, a coarser mesh of k-points may change the gradient by up to a quarter, or by 0.04 × 10²¹ V/m² where it is small."]}, "run_times": {"this_property": ["r²SCAN single point with electric field gradients (8 atoms, 1,960 k-points): 16 s on 16 vCPUs (AMD EPYC).", "r²SCAN single point with electric field gradients (8 atoms, 968 k-points): 25 s on 4 vCPUs (AMD EPYC).", "Together these used 5.9 vCPU-minutes."]}}